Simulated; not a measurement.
{"material": "amorphous Ta₅₀Zr₅₀ oxide", "family": "amorphous high-κ oxides", "design": {"base": "Zr", "second": "Ta", "second_percent": 50, "third": null, "third_percent": 0, "fourth": null, "fourth_percent": 0, "nitrogen": 0}, "nominal_atomic_percent": {"O": 69.23, "Ta": 15.38, "Zr": 15.38}, "method": "One cell of this glass, which learned potentials quenched from the melt and DFT then relaxed. One cell's values scatter about the glass's. Springs kept the hot anions from pairing. So fast a quench leaves more disorder than a real glass has, and the composition may really crystallise or unmix. VASP then calculated the cells in r²SCAN+rVV10 at one k-point, without spin. A cell counts as relaxed if no force is over 0.15 eV/Å. A learned potential proposes how the ions follow a strain or a field, and directions in which it slides are pinned. That can leave one cell's modulus a fifth too high. The moduli are Voigt's averages, an upper bound. Neighbours are counted within 1.32 times the cation's usual distance to its three nearest anions, and their means are over the cations. The mean bond length averages each kind of bond's median. The formation energy is from the elements' crystals and molecules, whose runs had their own cutoff and k-meshes, with no correction. The electrons' responses are plain r²SCAN's. The spectrum is of independent electrons on a finer mesh, with the empty bands raised by HSE06's shift. Tauc's line is fitted where α is 30,000 to 200,000 per cm, and no gap is given where it ends well below the cells' lowest transitions. The index is at 633 nm, from ε∞ in a finite field, with that spectrum's dispersion.", "check_against_measurements": {"summary": "Against measurements on dense films and bulk glasses of oxides and oxynitrides, this method's mean error, and its root-mean-square error in a change, were: density 1% low and 5% (45 cases); Young's modulus 18% low and 21% (29 cases); index 1% high and 3% (34 cases); dielectric constant κ 3% low and 37% (76 cases); Tauc gap 13% low and 23% (31 cases, and 1 with no value). Over amorphous materials of all sorts, they were 1% high and 2% for 50 bond lengths, and 1% high and 13% for 53 coordination numbers. No formation energy or thermal conductivity was compared.", "properties": {"density": {"bar": "met", "least_change_taken_as_resolved": "12%"}, "Young's modulus": {"bar": "missed, with an error in a change of 21% (23% among films), against a bar of 11% and 64% for predicting no change", "least_change_taken_as_resolved": "26%"}, "refractive index": {"bar": "missed, with an error in a change of 4.1% among films, against a bar of 3.5% and 19% for predicting no change", "least_change_taken_as_resolved": "7%"}, "dielectric constant κ": {"bar": "missed, with an error in a change of 37% (45% among films), against a bar of 15% and 90% for predicting no change", "least_change_taken_as_resolved": "57%"}, "Tauc gap": {"bar": "missed, with an error in a change of 23%, against a bar of 9% and 39% for predicting no change", "least_change_taken_as_resolved": "26%"}, "mean bond length": {"bar": "missed, with an error in a change of 2.7% among films, against a bar of 2% and 22% for predicting no change", "least_change_taken_as_resolved": "4%"}, "mean coordination number": {"bar": "missed, with an error in a change of 13% (15% among films), against a bar of 10% and 69% for predicting no change", "least_change_taken_as_resolved": "17%"}}}, "known_limit": "In the comparison with measurements, five of nine films with much La or Zr had a calculated κ of 1.6 to 1.8 times the measured one, though two of LaLuO₃ had a third too little. So a rise in κ that comes from adding either may not be real.", "atoms_in_the_cell": {"O": 72, "Ta": 16, "Zr": 16}, "density_g_per_cm3": 6.925, "youngs_modulus_gpa": 115.681, "mean_coordination": 6.281, "mean_bond_length_angstrom": 2.071, "formation_energy_ev_per_atom": -3.34, "static_dielectric_constant": 19.666, "refractive_index": 2.175, "tauc_gap_ev": 4.82, "bulk_modulus_gpa": 97.12, "shear_modulus_gpa": 44.442, "electronic_dielectric_constant": 4.55, "hse06_gap_between_levels_at_gamma_ev": 4.622, "failures": [], "structure_from_the_learned_potential": {"cubic_cell_side_angstrom": 11.006, "positions_angstrom": {"O": [[5.711, 9.096, 2.834], [10.342, 4.028, 0.138], [9.502, 5.024, 3.097], [7.232, 10.84, 7.179], [7.792, 10.832, 1.882], [4.18, 10.412, 7.458], [1.49, 5.792, 1.913], [3.497, 3.798, 3.392], [4.074, 2.416, 5.985], [5.081, 4.783, 6.087], [5.277, 3.688, 8.873], [3.054, 6.276, 9.293], [4.153, 10.0, 0.833], [1.211, 9.858, 1.48], [6.104, 4.117, 2.868], [10.563, 10.035, 3.76], [5.783, 2.811, 0.263], [10.236, 7.461, 5.009], [0.692, 1.716, 10.184], [1.694, 8.628, 10.27], [4.068, 4.66, 0.873], [1.853, 1.695, 7.422], [2.221, 11.002, 9.702], [8.181, 0.303, 4.38], [5.787, 5.872, 8.469], [8.197, 8.107, 3.086], [6.118, 0.087, 10.077], [1.717, 2.873, 4.894], [0.588, 3.555, 2.373], [7.384, 3.225, 5.599], [5.032, 8.573, 9.881], [2.084, 4.413, 6.828], [8.332, 6.729, 9.374], [7.68, 6.101, 4.831], [10.83, 3.996, 8.641], [8.756, 8.178, 6.848], [8.388, 4.011, 9.552], [2.065, 7.542, 6.896], [9.68, 10.545, 6.415], [7.927, 1.634, 10.341], [9.75, 9.105, 0.328], [5.215, 6.691, 2.704], [0.286, 6.427, 10.499], [10.957, 9.015, 8.635], [0.582, 0.997, 2.772], [4.602, 8.17, 5.362], [10.041, 2.106, 5.18], [9.736, 2.054, 7.685], [7.166, 8.356, 0.462], [2.875, 3.68, 9.726], [9.683, 0.07, 9.348], [7.856, 9.24, 9.258], [5.102, 10.958, 5.15], [2.071, 8.305, 3.339], [5.624, 6.387, 10.809], [6.15, 8.203, 7.593], [8.924, 5.989, 0.681], [3.098, 2.179, 1.542], [8.5, 2.581, 2.687], [5.457, 1.423, 2.743], [8.003, 5.281, 7.213], [10.603, 7.267, 2.038], [6.937, 2.362, 7.831], [2.07, 9.787, 5.328], [7.004, 9.172, 5.087], [9.923, 0.645, 0.708], [3.306, 7.289, 1.086], [10.482, 6.407, 7.929], [10.35, 4.743, 5.766], [2.716, 0.617, 3.846], [4.218, 1.414, 9.355], [2.964, 6.029, 4.603]], "Ta": [[9.704, 5.342, 9.613], [1.408, 10.206, 3.403], [9.29, 9.591, 8.032], [5.824, 9.756, 6.642], [6.164, 1.982, 9.6], [2.758, 7.899, 5.244], [8.847, 7.761, 1.327], [9.431, 6.264, 6.248], [1.869, 2.402, 2.977], [6.596, 7.44, 9.353], [6.451, 4.264, 7.292], [10.638, 5.159, 1.673], [2.332, 1.985, 9.228], [4.895, 2.979, 1.903], [4.336, 5.132, 9.923], [3.291, 4.108, 5.523]], "Zr": [[6.355, 7.461, 4.129], [9.768, 2.39, 9.76], [0.224, 3.117, 6.569], [9.136, 9.153, 4.936], [8.445, 1.481, 6.246], [3.413, 5.753, 2.485], [1.362, 7.779, 1.069], [9.462, 0.939, 2.725], [7.844, 4.089, 3.815], [1.247, 7.258, 8.81], [0.39, 10.492, 10.514], [6.387, 10.833, 3.45], [4.147, 10.349, 9.937], [8.122, 10.619, 10.88], [3.303, 0.613, 5.912], [5.097, 8.233, 1.052]]}}, "structure_relaxed_by_dft": {"cubic_cell_side_angstrom": 10.971, "positions_angstrom": {"O": [[5.681, 9.06, 2.838], [10.292, 4.006, 0.119], [9.478, 5.047, 3.067], [7.227, 10.775, 7.194], [7.775, 10.77, 1.892], [4.164, 10.359, 7.468], [1.492, 5.787, 1.946], [3.52, 3.769, 3.378], [4.064, 2.409, 5.981], [5.09, 4.796, 6.038], [5.21, 3.633, 8.779], [3.094, 6.256, 9.254], [4.061, 9.938, 0.853], [1.182, 9.834, 1.456], [6.103, 4.129, 2.844], [10.535, 10.02, 3.75], [5.759, 2.84, 0.211], [10.258, 7.45, 4.985], [0.676, 1.711, 10.208], [1.773, 8.599, 10.223], [4.063, 4.644, 0.884], [1.822, 1.692, 7.38], [2.143, 10.964, 9.582], [8.154, 0.301, 4.38], [5.816, 5.802, 8.483], [8.179, 8.09, 3.099], [6.036, 0.065, 10.081], [1.7, 2.956, 4.864], [0.566, 3.538, 2.329], [7.373, 3.22, 5.571], [5.011, 8.544, 9.856], [2.111, 4.415, 6.861], [8.337, 6.727, 9.331], [7.693, 6.102, 4.828], [10.835, 3.962, 8.61], [8.737, 8.142, 6.813], [8.356, 4.003, 9.488], [2.044, 7.524, 6.879], [9.67, 10.508, 6.408], [7.858, 1.616, 10.265], [9.706, 9.111, 0.325], [5.212, 6.662, 2.708], [0.324, 6.391, 10.491], [10.912, 8.945, 8.649], [0.596, 0.996, 2.725], [4.576, 8.149, 5.364], [10.026, 2.082, 5.157], [9.686, 2.052, 7.671], [7.145, 8.325, 0.46], [2.86, 3.682, 9.72], [9.635, 0.071, 9.311], [7.806, 9.207, 9.236], [5.075, 10.913, 5.159], [2.097, 8.3, 3.306], [5.626, 6.363, 10.793], [6.128, 8.131, 7.564], [8.912, 5.987, 0.65], [3.095, 2.177, 1.514], [8.468, 2.577, 2.68], [5.453, 1.412, 2.706], [8.011, 5.25, 7.181], [10.584, 7.27, 2.019], [6.891, 2.322, 7.774], [2.055, 9.767, 5.3], [6.979, 9.15, 5.083], [9.845, 0.704, 0.687], [3.312, 7.222, 1.068], [10.473, 6.369, 7.903], [10.338, 4.721, 5.717], [2.694, 0.669, 3.866], [4.142, 1.388, 9.352], [2.939, 6.0, 4.604]], "Ta": [[9.681, 5.331, 9.568], [1.408, 10.204, 3.382], [9.264, 9.555, 8.023], [5.804, 9.709, 6.643], [6.092, 1.942, 9.535], [2.731, 7.877, 5.219], [8.832, 7.754, 1.335], [9.421, 6.242, 6.213], [1.876, 2.416, 2.958], [6.585, 7.423, 9.339], [6.442, 4.235, 7.253], [10.622, 5.154, 1.643], [2.278, 2.004, 9.204], [4.9, 2.982, 1.877], [4.35, 5.089, 9.891], [3.284, 4.112, 5.522]], "Zr": [[6.323, 7.436, 4.145], [9.715, 2.379, 9.757], [0.224, 3.105, 6.558], [9.118, 9.115, 4.923], [8.42, 1.466, 6.229], [3.416, 5.728, 2.493], [1.392, 7.764, 1.066], [9.443, 0.945, 2.72], [7.839, 4.096, 3.795], [1.279, 7.22, 8.787], [0.364, 10.472, 10.494], [6.36, 10.798, 3.451], [4.045, 10.276, 9.915], [8.05, 10.592, 10.848], [3.282, 0.61, 5.931], [5.083, 8.2, 1.055]]}}, "run_times": ["melt and quench on the learned potential PET-MAD-S 1.6 (with VASP's single points, to correct its pressure), 6 runs (104 atoms): 6,537 to 24,357 s each on 4 vCPUs (AMD EPYC).", "r²SCAN+rVV10 relaxation in VASP, 6 runs (104 atoms): 391 to 709 s each on 16 vCPUs (AMD EPYC, Intel Xeon).", "r²SCAN response to a field in VASP, 4 runs (104 atoms): 1,030 to 4,648 s each on 16 vCPUs (AMD EPYC, Intel Xeon).", "r²SCAN+rVV10 force constants in VASP, 4 runs (104 atoms): 431 to 906 s each on 16 vCPUs (AMD EPYC, Intel Xeon).", "r²SCAN+rVV10 elastic constants in VASP, 6 runs (104 atoms): 787 to 1,192 s each on 16 vCPUs (AMD EPYC, Intel Xeon).", "HSE06 levels in VASP, 4 runs (104 atoms): 177 to 337 s each on 16 vCPUs (AMD EPYC, Intel Xeon).", "r²SCAN optical spectrum in VASP, 4 runs (104 atoms): 842 to 1,253 s each on 16 vCPUs (AMD EPYC)."]}